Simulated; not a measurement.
{"formula": "UOs2", "space_group": "Fd-3m", "property": "optical response and colour of a metal", "method": {"name": "r²SCAN", "program": "dft", "known_error": "In our tests on 21 metals, its reflectance near 633 nm missed the measured one by 4 percentage points in the median, but by 19 to 28 in copper, TiN and AuAl₂, and in an earlier test by 38 in VN."}, "notes": ["The spectrum is that of independent particles, without local fields or spin–orbit coupling. The free electrons' damping isn't calculated, but taken as 0.1 eV. The transitions between bands are smeared by 0.1 eV, and their lifetimes, which would smooth peaks and dips, are left out.", "A reflectance is a flat surface's at normal incidence, and the colour is that of its mirror reflection in daylight. They and ε are means over polarisations. The film is free-standing and has that mean ε, and the sunlight is AM1.5G. The sphere is far smaller than the wavelength, and a value for a range is a mean over photon energy.", "These are the figures of the magnetic order that is given, and can change much with that order. The plasma energy and colour can be far off if the moments are false. Correlation, which makes the electrons of a narrow f band heavier, is left out, so the real plasma energies are probably lower. r²SCAN misplaces the f levels of uranium, so the transitions from or to them are unreliable.", "The lowest plasmon is taken as the first energy at which ε₁ rises through zero with an ε₂ under 2, or under 5 if that zero is sharp. The strongest peak of energy loss can lie far higher. Over 8 eV ε₁ often grazes zero, so the plasmon can be many eV wide, and another zero could have counted. Its energy hasn't been tested against measurement.", "The remaining notes are on the crystal's structure and ground state.", "A real form can lie above another if it is made at high pressure or temperature. DFT can also misrank two forms, as r²SCAN puts rutile above anatase, and hcp Co above bcc.", "A partly filled 5f shell has several states in r²SCAN, and a calculation can end in one that is up to 0.1 eV per atom above the lowest, with another gap and another ranking of the magnetic orders. In our tests, r²SCAN's volumes for metals with moments on uranium ran from 4% too small to 7% too large.", "DFT can miss strong correlation in the 5f bands of uranium, so the real states at the Fermi level may be quite different.", "r²SCAN can give a metal moments that are too large, or that the real one lacks, and can choose the wrong order."], "caution": "The crystal's structure or ground state is in some doubt; see the notes after the results.", "structure": {"origin_choice": 2, "cell": {"a": 7.522}, "sites": [["U", "8a", 0.125, 0.125, 0.125], ["Os", "16d", 0.5, 0.5, 0.5]], "relaxed_in": "r²SCAN", "starting_structure": "a measured one from the Crystallography Open Database"}, "values": {"unscreened_plasma_energy_of_free_electrons_eV": 2.8, "lowest_plasmon_eV": 16.15, "interband_onset_eV": null, "reflectance_percent": {"450 nm": 59, "550 nm": 61, "633 nm": 64, "650 nm": 65}, "permittivity_at_633_nm": {"ε1": -6.8, "ε2": 30}, "interband_ε2": {"0.5 eV": 119, "0.75 eV": 81, "1 eV": 73, "1.25 eV": 70, "1.5 eV": 47, "2 eV": 29, "3 eV": 22, "5 eV": 12}, "plasmonic_quality_−ε1/ε2_at_633_nm": 0.22, "colour_CIELAB": {"L*": 82, "a*": 1, "b*": 2, "C*": 2}, "sunlight_absorbed_by_an_opaque_piece_percent": 33, "daylight_through_a_10_nm_film_percent": 15, "absorption_of_a_small_sphere_in_water_um2_per_um3": {"400 to 700 nm": 10, "700 to 1350 nm": 2.7}, "mean_interband_ε2_from_800_to_2500_nm": 75}, "ground_state": {"method": "r²SCAN", "program": "dft", "energy_above_hull_meV_per_atom": 42, "magnetic_order": "ferromagnetic"}, "notes_on_the_results": {"notes": ["The mean ε₁ first rises through zero at 0.72 eV, but with an ε₂ of 87 that is too damped to count as a plasmon. The lowest zero that is sharp, or has little loss, is the plasmon at 16.15 eV.", "The mean ε₂ of the transitions between bands is already over 1 at 0.3 eV, the lowest energy that is looked at, so no onset is given. A clear window, in which it stays under 1 just above the plasmon, is looked for only where the plasmon lies under 5 eV.", "The absorption of a small sphere of it in water has no strong, clear peak between 0.5 and 5 eV, but rises to 44 μm² per μm³ by 5 eV. The sphere's plasmon needs ε₁ near −3.5 and a small ε₂.", "The remaining notes are on the crystal's structure and ground state.", "Another structure of this formula, one from the Materials Project in space group P6_3/mmc, lies 15 meV per atom below the crystal.", "The ground state's moments on uranium are the spins alone, without the orbital moments that spin–orbit coupling brings. The real moments on uranium, and their order, may be quite different, and in many such metals they vanish."]}, "run_times": {"this_property": ["r²SCAN single point with independent-particle optics (6 atoms, 1,024 k-points, 76 empty bands, spin-polarised): 8.7 min on 4 vCPUs (AMD EPYC)."]}}